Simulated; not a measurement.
{"formula": "Sb2Te3", "space_group": "R-3m", "property": "the gap and the moments in a hybrid functional", "method": {"name": "a hybrid functional, starting from the crystal as relaxed in r²SCAN+rVV10", "program": "dft", "settings": {"hybrid": "PBE0"}, "run_in": "PBE0", "as_run": ["The DFT code calculated the crystal as relaxed in r²SCAN+rVV10, with no atom moved, in PBE0, which has 25% exact exchange at every range, with the rest of exchange and correlation from PBE."], "in_general": "Bands and any moments are made self-consistent in the hybrid from the ground state's magnetic order, with atoms held and without spin–orbit coupling. The less a crystal screens, the more exact exchange it needs. In our tests against 125 nonmagnetic solids' measured gaps, HSE06 was mostly nearer where PBE0 gave under 5 eV, which averaged 0.5 too wide. PBE0 was nearer above. Beyond 6.5 eV both fell short. The DFT code gives the levels and the moments, and our own scripts find the band edges among them.", "caveats": ["Spin–orbit coupling, which is left out, may narrow this gap. In our tests on 257 tellurides, pooled over methods from PBE and r²SCAN to hybrids and G₀W₀, it took 0.2 eV off the gap in the median, and up to 0.6."]}, "notes": ["The DFT code calculated the crystal as relaxed in r²SCAN+rVV10, with no atom moved, in PBE0, which has 25% exact exchange at every range, with the rest of exchange and correlation from PBE."], "structure": {"cell": {"a": 4.284, "c": 31}, "sites": [["Sb", "6c", 0, 0, 0.3971], ["Te", "3a", 0, 0, 0], ["Te", "6c", 0, 0, 0.2148]], "relaxed_in": "r²SCAN+rVV10", "starting_structure": "a measured one from the Crystallography Open Database"}, "values": {"band_gap_by_PBE0_in_eV": 0.91}, "notes_on_the_results": {"notes": ["Band gap (PBE0): 0.91 eV, direct, at Γ. Spin–orbit coupling, which is left out, may narrow this gap. In our tests on 257 tellurides, pooled over methods from PBE and r²SCAN to hybrids and G₀W₀, it took 0.2 eV off the gap in the median, and up to 0.6. r²SCAN+rVV10's own gap is 0.29 eV, and direct."]}, "run_times": {"this_calculation": ["PBE0 single point (5 atoms, 100 k-points): 19 s on 16 vCPUs (Intel Xeon).", "PBE0 single point with band energies, 2 runs (5 atoms, 100 k-points): 33 s (bands at 3 k-points) and 52 s (bands at 8 k-points) on 16 vCPUs.", "Together these used 28 vCPU-minutes."]}}